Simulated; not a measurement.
{"formula": "Hf6CoZn2", "space_group": "P-62m", "property": "magnetic ground state among collinear orders", "method": {"name": "r²SCAN", "program": "dft", "known_error": "On metals with no moment on V to Ni or in an f shell in our tests, it told rightly whether a magnet has a net moment or is an antiferromagnet in 4 of 7, gave moments to 7 of 18 that have no magnetic order, and made weak magnets' moments several times too large. Its competing phases and elements may have used any of our builds. Put on one zero, their energies agreed within 0.13 meV per atom in nine of ten, but about one magnetic run in fifty ended in another state."}, "notes": ["The moments are spins alone, and a site's is that within a sphere whose radius is about 0.4 of its atom's shortest bond.", "A label such as Hf1 counts that element's sites, in the structure's order.", "The values with spin–orbit coupling rest on a further run, with no atom moved and the spins started along c. All the others leave it out.", "The polarisation is averaged over about 0.1 eV.", "r²SCAN puts the magnetic metals Cr, Fe and Co too low in energy beside many of their compounds, so one that has been made can seem unstable, most of all where that element is among its competing phases."], "caution": "Some of these results are doubtful; see the notes after them.", "values": {"magnetic_order": "ferromagnetic", "kind_of_order_is_decided_in_this_method": false, "net_moment_μB_per_formula_unit": 0.82, "magnetisation_T": 0.056, "site_moments_μB": {"Hf1": 0.06, "Hf2": 0.04, "Co": 0.04}, "spin_polarisation_at_fermi_level_percent": 19, "with_spin_orbit": {"net_spin_moment_μB_per_formula_unit": 0.66}, "without_it_on_the_same_k_points": {"net_spin_moment_μB_per_formula_unit": 0.74}}, "structure": {"cell": {"a": 7.782, "c": 3.261}, "sites": [["Hf", "3f", 0.3994, 0, 0], ["Hf", "3g", 0.751, 0, 0.5], ["Co", "1a", 0, 0, 0], ["Zn", "2d", "1/3", "2/3", 0.5]], "relaxed_in": "r²SCAN", "starting_structure": "a calculated one from the Alexandria database"}, "ground_state": {"method": "r²SCAN", "program": "dft", "energy_above_hull_meV_per_atom": 55}, "notes_on_the_results": {"notes": ["The magnetic order is undecided, since a rougher run with opposed spins, which are slight within the atomic spheres, ended near or below parallel spins and wasn't followed up. The values are for the lowest of the other states. DFT often gives a metal weak moments that the real one lacks, so this one's may not be real.", "No state is clearly lower than this one, of those found from five collinear starts. One rougher run, whose opposed spins are slight within the atomic spheres, ended 0.2 meV per Hf or Co atom below parallel spins, and isn't counted among the other states."]}}